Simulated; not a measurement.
{"material": "amorphous Si₇₈Zr₂₂ oxynitride with 21% N", "nominal_atomic_percent": {"N": 13.53, "O": 50.89, "Si": 27.76, "Zr": 7.83}, "how_its_cells_were_made": "The learned potential PET-MAD-S 1.6 cooled 6 melts of about 103 atoms (starting temperature 4000 to 4500 K) at 88 to 98 K/ps, with its pressure corrected to DFT's, to 45% of their starting temperature, and then to 300 K in a few ps. VASP, in r²SCAN+rVV10 without spin, then relaxed each glass's atoms and volume at 0 K. Springs kept the hot anions from pairing. So fast a quench leaves more disorder than a real glass has, and the composition may really crystallise or unmix.", "cell": "Number 3 of 6. One cell's values scatter about the glass's.", "atoms_in_the_cell": {"N": 14, "O": 53, "Si": 29, "Zr": 8}, "structure": {"method": "A learned potential's quench, last relaxed in r²SCAN+rVV10 by our DFT code.", "cubic_cell_side_angstrom": 11.062, "positions_angstrom": {"N": [[0.82, 4.15, 5.55], [0.91, 10.64, 10.25], [6.39, 6.66, 1.51], [6.6, 2.89, 5.49], [7.15, 5.19, 3.76], [8.83, 5.95, 0.2], [10.38, 3.91, 1.82], [6.11, 6.86, 9.67], [7.95, 10.28, 2.19], [6.5, 9.59, 5.0], [2.43, 4.09, 1.56], [4.8, 0.06, 0.71], [5.26, 9.46, 2.77], [8.52, 2.96, 0.44]], "O": [[4.22, 5.64, 0.1], [0.98, 8.58, 4.35], [3.28, 3.57, 9.94], [0.38, 9.98, 6.28], [4.59, 8.31, 0.33], [5.52, 8.02, 7.03], [9.98, 2.28, 6.5], [10.29, 4.62, 7.6], [10.35, 0.46, 8.3], [7.9, 7.45, 5.76], [1.4, 5.52, 8.95], [6.81, 10.02, 10.52], [0.85, 2.15, 0.46], [6.28, 0.77, 3.57], [10.18, 8.6, 9.22], [2.22, 6.51, 5.84], [1.06, 2.49, 3.13], [3.74, 9.07, 5.07], [3.34, 1.21, 3.12], [9.06, 4.32, 5.21], [1.71, 5.75, 3.45], [4.84, 10.65, 9.03], [3.02, 3.54, 7.19], [4.43, 5.33, 2.76], [5.63, 5.46, 7.72], [8.75, 7.33, 2.7], [8.77, 2.2, 8.98], [7.73, 9.0, 7.79], [6.45, 1.51, 10.16], [9.13, 11.01, 10.94], [6.9, 3.99, 9.57], [5.42, 7.16, 4.16], [9.86, 1.15, 2.21], [10.62, 9.7, 1.76], [3.53, 7.07, 8.54], [2.98, 1.32, 8.64], [1.2, 7.89, 7.85], [4.86, 3.15, 0.99], [4.6, 0.61, 6.66], [0.99, 2.95, 8.72], [10.69, 6.43, 5.03], [8.17, 2.76, 3.25], [7.95, 0.63, 6.94], [9.76, 10.27, 4.17], [2.64, 10.0, 7.63], [10.51, 4.24, 10.19], [8.21, 6.04, 8.35], [8.31, 8.38, 0.32], [3.22, 3.89, 4.45], [1.68, 7.72, 10.42], [1.09, 0.0, 3.87], [2.73, 9.57, 1.61], [2.13, 1.76, 5.44]], "Si": [[9.53, 4.48, 0.39], [3.75, 0.08, 7.91], [9.61, 10.64, 2.59], [0.93, 3.21, 1.68], [1.92, 1.35, 3.88], [4.33, 9.57, 1.34], [1.08, 5.78, 4.97], [6.68, 10.25, 3.33], [7.58, 3.72, 4.47], [2.33, 3.35, 5.72], [8.1, 6.97, 1.27], [0.22, 9.96, 4.66], [2.64, 2.87, 8.63], [3.69, 4.12, 0.35], [2.95, 4.77, 3.08], [5.67, 0.09, 10.3], [5.32, 6.86, 0.17], [8.05, 9.99, 0.49], [5.09, 6.95, 8.18], [10.32, 3.84, 6.18], [5.87, 6.03, 3.06], [6.82, 5.41, 8.85], [5.07, 8.72, 4.3], [1.96, 7.03, 8.99], [7.62, 2.63, 10.09], [9.19, 1.37, 7.59], [9.19, 2.63, 2.03], [0.24, 4.41, 8.84], [6.98, 8.58, 6.42]], "Zr": [[2.13, 8.48, 6.01], [1.11, 9.21, 0.58], [6.33, 1.02, 5.77], [0.48, 9.8, 8.38], [8.8, 6.4, 4.44], [4.93, 1.54, 2.11], [8.42, 7.8, 9.26], [10.68, 1.11, 10.35]]}}, "density": {"method": "The volume that VASP's r²SCAN+rVV10 gave after the learned potential's quench.", "known_error": "It was 4% from the measured density (root mean square) in 45 oxide glasses and dense films.", "g_per_cm3": 3.18}, "thermal_conductivity": {"method": "Calculated by the harmonic theory of Allen and Feldman, in r²SCAN+rVV10 without spin, by our plane-wave PAW DFT code. That relaxed the cell's atoms again at its volume, to 0.003 eV/Å, and found its force constants by perturbation theory, at 500 eV and Γ. They were interpolated to 4×4×4 wavevectors, with the long-ranged forces of the Born charges. A mode's diffusivity sums its couplings to the others by the heat flux, and we gave that sum's delta function a Gaussian's standard deviation of 1.4 meV, which is four spacings of the lower half of the modes. The modes have Bose–Einstein statistics, and the structure is frozen at every temperature. Anharmonicity, the long free paths of sound waves, any electrons' heat and a film's interfaces are left out.", "known_error": "It usually reads low, and it failed its check on films. For about 55 bulk oxide glasses at room temperature, it gave a median 0.8 of the measured value, and 0.65 to 1.1 for eight in ten. About a quarter of those were measured as diffusivities, which we multiplied by our own heat capacities. For 19 oxide and nitride films the median was 0.8 too, but that range was 0.5 to 1.6, and it predicted the changes between one laboratory's films no better than assuming none. In–Zn and In–Ga–Zn oxides read 0.45 to 0.75, and no oxide of Hf or Zr could be checked. Other temperatures are nearly unchecked, and the cold values can be much lower still, as Si₃N₄'s was at 100 K.", "at_300_k_w_per_m_k": 0.889, "along_x_y_and_z_at_300_k_w_per_m_k": [0.883, 0.864, 0.919], "by_temperature_w_per_m_k": {"100 K": 0.43, "150 K": 0.604, "200 K": 0.728, "250 K": 0.819, "300 K": 0.889, "400 K": 0.984, "500 K": 1.04, "600 K": 1.08}}, "dielectric_response": {"method": "Perturbation theory in r²SCAN+rVV10 by our DFT code, on a shifted 2×2×2 mesh, with the ions' part from the harmonic modes at Γ. One soft mode can dominate that part in a cell.", "known_error": "These weren't themselves checked against measurements. In 356 oxide cells both constants were a median 2% above those of a method in VASP, whose static constant erred by about 25% against measured oxides. That one was 1.6 to 1.8 times too high for five of nine films with much La or Zr, and only 0.4 to 0.6 of the four highest measured constants, those of Nb₂O₅, SrTa₂O₆, LaLuO₃ and a bismuth borate.", "electronic_dielectric_constant": 3.08, "static_dielectric_constant": 7.48, "mean_born_charges_e": {"N": -2.26, "O": -1.94, "Si": 3.41, "Zr": 4.41}}, "run_times": ["r²SCAN+rVV10 relaxation, perturbation theory with a field and Allen–Feldman sums in our DFT code (104 atoms): 483 s on 16 vCPUs (AMD EPYC)."]}